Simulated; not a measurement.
{"formula": "CdSn0.25Ge0.75As2", "space_group": "I-42d", "property": "random alloy", "of": {"alloy": "CdSn1-xGexAs2", "x": 0.75}, "method": {"name": "r²SCAN+rVV10 on a special quasirandom cell of 80 atoms, at 0 K and without the entropy of mixing; the gap is HSE06's without spin–orbit coupling, self-consistent on one k-point, plus what a dense mesh adds in the end members, and with degenerate band edges averaged", "program": "The DFT code, and icet 4.0 for the arrangement", "known_error": "In our tests on 14 alloys of tetrahedral semiconductors, the gap (with spin–orbit coupling, where that was calculated) was on average 0.2 eV narrower than the measured one (mostly at low temperature); and six alloys' interaction parameters lay on average 0.03 eV from those fitted to phase diagrams, usually above."}, "notes": ["The distances are means over each shared site's 4 nearest atoms.", "The formation energy is relative to hcp Cd, diamond Ge, grey Sn and grey As."], "structure": {"cell": {"a": 5.995, "c": 11.429}, "sites": [["Cd", "4a", 0, 0, 0], [{"Sn": 0.25, "Ge": 0.75}, "4b", 0, 0, 0.5], ["As", "8d", 0.272, 0.25, 0.125]], "relaxed_in": "r²SCAN+rVV10", "starting_structure": "one between the relaxed CdSnAs2 and CdGeAs2, both begun in the structure of CdSnAs2, which is a calculated one from the Materials Project"}, "values": {"band_gap_eV": 0.42, "band_gap_with_spin_orbit_eV": null, "gap_type": "direct", "valence_top_at": "Γ", "conduction_bottom_at": "Γ", "bowing_at_this_x_eV": null, "end_members_gaps_in_this_structure_eV": {"CdSnAs2": 0.27, "CdGeAs2": 0.52}, "mixing_energy_meV_per_atom": 4.6, "interaction_parameter_eV_per_shared_site": 0.098, "formation_energy_eV_per_atom": -0.14, "density_g_per_cm3": 5.6, "volume_Å3_per_atom": 25.67, "volume_above_vegards_law_percent": 0.0, "mean_nearest_neighbour_distances_Å": {"Sn–As": 2.6, "Ge–As": 2.44}}, "ground_state": {"method": "r²SCAN+rVV10", "program": "dft", "energy_above_hull_meV_per_atom": 5}, "notes_on_the_results": {"notes": ["The gap with spin–orbit coupling has no value, since the coupling was calculated in r²SCAN+rVV10, whose gap is too small here, beside the coupling's strength in these elements, for its change to be carried over safely to HSE06.", "The bowing has no value, since CdSnAs2's gap is so narrow that its bands may be inverted. Taken as they stand, the gaps would give 0.24 eV.", "The structure is the supercell's average, in CdSnAs2's symmetry, and the atoms lie up to 0.21 Å from its sites. A learned potential took the relaxation's first steps, and DFT finished it."]}, "run_times": {"this_property": ["r²SCAN+rVV10 single point, 4 runs (8 atoms): from 13 s (36 k-points, spin-polarised) to 29 s (432 k-points) on 4 vCPUs (Intel Xeon), summing to 80 s.", "r²SCAN+rVV10 relaxation (8 atoms, 75 k-points, 5 steps): 15 s on 4 vCPUs (Intel Xeon).", "r²SCAN+rVV10 relaxation (8 atoms, 200 k-points, 3 steps): 16 s on 16 vCPUs (Intel Xeon).", "r²SCAN+rVV10 single point with band energies, 2 runs (8 atoms, 200 k-points): 14 s (bands at 112 k-points) and 22 s (bands at 301 k-points) on 16 vCPUs (Intel Xeon).", "r²SCAN+rVV10 single point with band energies, 5 runs: from 10 s (8 atoms, 200 k-points, bands at 3 k-points) to 2.8 min (80 atoms, 1 k-point, bands at 5 k-points) on 4 vCPUs (Intel Xeon), summing to 3.8 min.", "r²SCAN+rVV10 single point with density of states (8 atoms, 75 k-points, 600-point k-mesh for the density of states): 29 s on 4 vCPUs (Intel Xeon).", "r²SCAN+rVV10+SOC single point with density of states (8 atoms, 75 k-points, 600-point k-mesh for the density of states): 40 s on 16 vCPUs (AMD EPYC).", "r²SCAN+rVV10+SOC single point with band energies, 2 runs: 23 s (8 atoms, 75 k-points, bands at 9 k-points) and 3.5 min (80 atoms, 1 k-point, bands at 1 k-point) on 16 vCPUs (Intel Xeon).", "r²SCAN+rVV10+SOC single point with band energies, 2 runs (8 atoms, 10 k-points, bands at 2 k-points): 38 to 41 s each on 4 vCPUs (Intel Xeon).", "The learned potential PET-MAD, first guess at the structure, which DFT may not use (8 atoms): 8 s on 4 vCPUs (AMD EPYC).", "r²SCAN+rVV10 single point, 7 runs (8 atoms): from 6 s (75 k-points, light settings) to 17 s (80 k-points) on 4 vCPUs, summing to 94 s.", "r²SCAN+rVV10 relaxation, 2 runs (5 steps): 5 s (8 atoms, 200 k-points) and 1.7 min (80 atoms, 2×2×2 k-mesh) on 16 vCPUs.", "r²SCAN+rVV10 single point with band energies, 3 runs (8 atoms, 147 k-points): from 5 s (bands at 3 k-points) to 26 s (bands at 70 k-points) on 4 vCPUs, summing to 43 s.", "The learned potential PET-MAD, relaxations of the shaken end members, with the choice of their supercell (80 atoms): 47 s on 4 vCPUs (AMD EPYC).", "HSE06 single point with band energies, 2 runs (8 atoms, 75 k-points, bands at 2 k-points): 3.0 to 3.4 min each on 4 vCPUs (Intel Xeon).", "HSE06 single point with band energies, 2 runs (8 atoms, 10 k-points, bands at 2 k-points): 39 to 40 s each on 16 vCPUs (Intel Xeon).", "icet and the learned potential PET-MAD, search for a special quasirandom structure, and its relaxation to start DFT from (80 atoms): 34 s on 4 vCPUs (AMD EPYC).", "HSE06 single point with unfolded bands (80 atoms, 1 k-point, bands at 1 k-point): 13 min on 32 vCPUs (Intel Xeon).", "HSE06 single point with unfolded bands (80 atoms, 1 k-point, bands at 1 k-point): 23 min on 60 vCPUs (Intel Xeon).", "Together these used 33 vCPU-hours.", "Of these, the runs added for a random alloy's supercell (methods run: r²SCAN+rVV10, a learned potential, HSE06, r²SCAN+rVV10+SOC) used 33 vCPU-hours.", "A calculation may also rest on runs that weren't added for it.", "Its runs, timed or not, include those on its pure end members."]}}